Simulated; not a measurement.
{"formula": "ErCo2Si2", "space_group": "I4/mmm", "property": "surface energy and work function", "of": {"face": "(0 0 1)", "terminations": ["Si, with 2 Co at 1.18 Å beneath it as cut", "Er, with Si at 1.24 Å beneath it as cut"]}, "method": {"name": "r²SCAN on a slab", "program": "our DFT code", "known_error": "In our r²SCAN tests, work functions were 0.2 eV too low on average and up to 0.7 (37 faces of 16 crystals), and five elements' mean surface energies within 21% of measurement; compounds' are untested."}, "notes": ["The slab has no spin, so any moment that Co would take up at the face is left out.", "The surface stress is rough: in our test on one face of a metal, it went from 0.8 to 1.9 N/m with the mesh and the thickness.", "The cut breaks 27.3 Er–Co (3.08 Å), 27.3 Er–Si (2.98 Å) and 6.8 Si–Si (2.48 Å) bonds per nm², for the two new faces together.", "The slab's two sides differ, so its energy and stress are their means, and any pair of numbers is in the order of the terminations.", "The slab is bare and stoichiometric. A learned potential (PET-OMat) chose its cut and starting positions, from which r²SCAN relaxed it, with its middle held. A reconstruction may have been missed, and no other thickness was tried.", "The remaining notes are on the crystal's structure and ground state.", "Er is calculated as trivalent, with its 4f electrons held in the core, so their moment and levels are left out. Its PAW file is pslibrary's, regenerated with an added f projector that was set by agreement with VASP."], "values": {"mean_surface_energy_J_per_m2": 1.9, "work_function_eV": [4.64, 2.96], "mean_tensile_surface_stress_averaged_over_directions_N_per_m": 0.2, "outer_atoms_move_out_from_slab_middle_A": [{"Si": -0.13}, {"Er": -0.29}]}, "structure": {"cell": {"a": 3.828, "c": 9.656}, "sites": [["Er", "2a", 0, 0, 0], ["Co", "4d", 0, 0.5, 0.25], ["Si", "4e", 0, 0, 0.3718]], "relaxed_in": "r²SCAN", "starting_structure": "a measured one from the Crystallography Open Database", "slab": {"atoms": 15, "thickness_A": 14.5, "surface_cell": {"a": 3.83, "b": 3.83, "gamma": 90.0}}}, "ground_state": {"method": "r²SCAN", "program": "our DFT code", "energy_above_hull_meV_per_atom": 0, "magnetic_order_without_4f_moments": "none"}, "notes_on_the_results": {"notes": ["Another cut of this face gives 2.02 J/m²."]}, "run_times": {"this_property": ["The learned potential PET-OMat, first guess at the structure, which DFT may not use (5 atoms): 9 s on 4 vCPUs (Intel Xeon).", "The learned potential PET-OMat, screening and relaxations of candidate slabs, 3 runs (at most 112 atoms): from 48 s (1 face) to 2.7 min (13 faces) on 16 vCPUs (AMD EPYC), summing to 4.3 min.", "Our DFT code, r²SCAN relaxation in a fixed cell, 3 runs (cell with vacuum, 5 steps): from 29 s (15 atoms, 100 k-points) to 3.9 min (30 atoms, 50 k-points) on 4 vCPUs, summing to 6.8 min.", "Our DFT code, r²SCAN relaxation in a fixed cell, 2 runs (cell with vacuum): 45 s (20 atoms, 100 k-points, 5 steps) and 1.7 min (40 atoms, 40 k-points, 6 steps) on 16 vCPUs (Intel Xeon).", "Our DFT code, r²SCAN single point, 7 runs: from 34 s (5 atoms, 3,150 k-points) to 3.0 min (30 atoms, 120 k-points, cell with vacuum) on 4 vCPUs (Intel Xeon), summing to 11 min.", "Our DFT code, r²SCAN single point, 3 runs: from 37 s (10 atoms, 1,710 k-points) to 97 s (20 atoms, 225 k-points, cell with vacuum) on 16 vCPUs (Intel Xeon), summing to 3.4 min.", "Together these used 4.0 vCPU-hours.", "These runs were for 5 cuts of its faces together."]}}